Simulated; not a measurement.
{"material": "amorphous Al₅₇Hf₄₃ oxynitride with 50% N", "nominal_atomic_percent": {"Al": 24.03, "Hf": 18.13, "N": 28.92, "O": 28.92}, "how_its_cells_were_made": "The learned potential PET-MAD-S 1.6 cooled 6 melts of about 100 atoms (starting temperature 4100 to 4500 K) at 90 to 290 K/ps, with its pressure corrected to DFT's, to 45% of their starting temperature, and then to 300 K in a few ps. VASP, in r²SCAN+rVV10 without spin, then relaxed each glass's atoms and volume at 0 K. Springs kept the hot anions from pairing. So fast a quench leaves more disorder than a real glass has, and the composition may really crystallise or unmix.", "cell": "Number 5 of 6. One cell's values scatter about the glass's.", "atoms_in_the_cell": {"Al": 25, "Hf": 18, "N": 29, "O": 30}, "structure": {"method": "A learned potential's quench, last relaxed in r²SCAN+rVV10 by our DFT code.", "cubic_cell_side_angstrom": 10.688, "positions_angstrom": {"Al": [[4.41, 8.79, 4.93], [10.42, 0.21, 10.33], [9.11, 8.07, 3.79], [0.14, 4.45, 7.3], [2.18, 0.08, 4.98], [6.33, 4.24, 1.02], [6.68, 5.65, 9.2], [5.08, 3.87, 5.82], [4.85, 7.89, 7.73], [5.85, 10.47, 2.91], [5.04, 1.12, 5.69], [1.04, 2.7, 1.24], [7.01, 8.67, 9.73], [4.8, 8.33, 1.42], [1.12, 5.44, 2.96], [2.99, 10.19, 7.41], [4.44, 10.1, 10.15], [1.79, 2.34, 9.14], [8.49, 0.07, 7.79], [2.78, 10.51, 1.89], [4.21, 1.87, 1.08], [9.08, 9.2, 1.19], [2.01, 6.64, 8.58], [0.16, 10.58, 2.63], [1.54, 8.16, 3.81]], "Hf": [[3.52, 4.94, 0.47], [6.97, 0.87, 10.45], [6.33, 2.64, 3.54], [8.84, 2.01, 1.84], [3.0, 5.93, 5.87], [1.47, 7.93, 0.52], [9.65, 6.81, 9.33], [3.38, 3.82, 3.52], [8.36, 4.95, 4.46], [9.0, 5.68, 1.48], [7.47, 7.73, 6.51], [5.84, 6.57, 3.56], [4.77, 3.2, 8.85], [8.8, 3.57, 9.77], [10.65, 2.96, 4.38], [0.41, 0.93, 7.09], [7.91, 2.97, 6.77], [8.33, 0.25, 4.82]], "N": [[0.33, 9.63, 0.94], [8.85, 0.33, 0.58], [6.35, 7.36, 8.61], [6.37, 0.67, 4.51], [3.25, 9.19, 0.68], [3.0, 3.49, 9.76], [5.42, 7.72, 5.99], [4.88, 1.29, 10.13], [9.22, 9.9, 3.26], [4.84, 3.42, 1.92], [4.47, 5.29, 4.45], [5.39, 4.69, 10.12], [3.85, 10.43, 5.75], [1.77, 9.98, 3.39], [7.17, 5.0, 2.6], [4.42, 2.54, 4.68], [7.43, 2.86, 0.44], [9.57, 4.09, 6.0], [1.73, 4.63, 4.59], [0.15, 1.77, 2.6], [2.0, 4.23, 1.81], [6.81, 3.91, 5.31], [5.96, 9.39, 0.36], [7.81, 6.93, 4.6], [8.15, 9.57, 6.32], [8.53, 2.49, 3.85], [9.21, 1.3, 6.39], [5.27, 8.71, 3.23], [8.11, 5.56, 10.38]], "O": [[8.16, 1.85, 8.71], [8.69, 7.64, 2.08], [0.0, 7.57, 4.29], [2.7, 6.46, 10.2], [10.09, 4.9, 3.2], [10.13, 10.6, 8.6], [2.46, 1.48, 1.22], [1.44, 9.97, 6.45], [0.79, 2.83, 7.74], [0.51, 1.86, 10.29], [5.61, 2.18, 7.07], [2.3, 0.84, 8.32], [10.24, 4.83, 8.92], [4.83, 6.54, 1.65], [1.23, 1.57, 5.22], [1.77, 7.06, 2.41], [10.62, 6.51, 0.62], [7.2, 10.21, 8.86], [8.68, 8.38, 10.26], [2.87, 7.76, 4.88], [3.25, 7.22, 7.56], [4.36, 0.52, 2.34], [6.82, 1.04, 2.04], [4.18, 4.53, 7.16], [8.93, 6.84, 7.54], [4.18, 9.45, 8.48], [9.88, 3.65, 0.89], [7.32, 4.26, 8.23], [1.44, 5.6, 7.27], [0.8, 7.77, 9.18]]}}, "density": {"method": "The volume that VASP's r²SCAN+rVV10 gave after the learned potential's quench.", "known_error": "It was 4% from the measured density (root mean square) in 45 oxide glasses and dense films.", "g_per_cm3": 6.49}, "thermal_conductivity": {"method": "Calculated by the harmonic theory of Allen and Feldman, in r²SCAN+rVV10 without spin, by our plane-wave PAW DFT code. That relaxed the cell's atoms again at its volume, to 0.003 eV/Å, and found its force constants by perturbation theory, at 500 eV and Γ. They were interpolated to 4×4×4 wavevectors, with the long-ranged forces of the Born charges. A mode's diffusivity sums its couplings to the others by the heat flux, and we gave that sum's delta function a Gaussian's standard deviation of 1.4 meV, which is four spacings of the lower half of the modes. The modes have Bose–Einstein statistics, and the structure is frozen at every temperature. Anharmonicity, the long free paths of sound waves, any electrons' heat and a film's interfaces are left out.", "known_error": "It usually reads low, and it failed its check on films. For about 55 bulk oxide glasses at room temperature, it gave a median 0.8 of the measured value, and 0.65 to 1.1 for eight in ten. About a quarter of those were measured as diffusivities, which we multiplied by our own heat capacities. For 19 oxide and nitride films the median was 0.8 too, but that range was 0.5 to 1.6, and it predicted the changes between one laboratory's films no better than assuming none. In–Zn and In–Ga–Zn oxides read 0.45 to 0.75, and no oxide of Hf or Zr could be checked. Other temperatures are nearly unchecked, and the cold values can be much lower still, as Si₃N₄'s was at 100 K.", "at_300_k_w_per_m_k": 0.827, "along_x_y_and_z_at_300_k_w_per_m_k": [0.791, 0.822, 0.867], "by_temperature_w_per_m_k": {"100 K": 0.337, "150 K": 0.505, "200 K": 0.643, "250 K": 0.748, "300 K": 0.827, "400 K": 0.93, "500 K": 0.989, "600 K": 1.03}}, "dielectric_response": {"method": "Perturbation theory in r²SCAN+rVV10 by our DFT code, on a shifted 2×2×2 mesh, with the ions' part from the harmonic modes at Γ. One soft mode can dominate that part in a cell.", "known_error": "These weren't themselves checked against measurements. In 356 oxide cells both constants were a median 2% above those of a method in VASP, whose static constant erred by about 25% against measured oxides. That one was 1.6 to 1.8 times too high for five of nine films with much La or Zr, and only 0.4 to 0.6 of the four highest measured constants, those of Nb₂O₅, SrTa₂O₆, LaLuO₃ and a bismuth borate.", "electronic_dielectric_constant": 4.62, "static_dielectric_constant": 16.7, "mean_born_charges_e": {"Al": 2.8, "Hf": 4.55, "N": -2.82, "O": -2.34}}, "notes_on_the_results": {"remarks": ["1 of the 6 melts showed Bragg peaks at first, and ended amorphous only when cooled again, faster."]}, "run_times": ["r²SCAN+rVV10 relaxation, perturbation theory with a field and Allen–Feldman sums in our DFT code (102 atoms): 636 s on 16 vCPUs (AMD EPYC)."]}